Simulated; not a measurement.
{"formula": "Al2BiSb", "space_group": "I-42d", "property": "Pockels effect", "method": {"name": "r²SCAN perturbation theory for χ⁽²⁾, the Raman tensors and the Born charges, and r²SCAN+rVV10 finite displacements for the vibrations at Γ, in a clamped cell at 0 K and at low optical frequency", "program": "The DFT code, with our own scripts for combining those by Veithen, Gonze and Ghosez's formula", "known_error": "In our tests on three crystals whose gaps in r²SCAN are under 1.5 eV, CdSe's r was 0.9 times the measured one, GaAs's 1.4 times, and CuCl's had the wrong sign."}, "notes": ["r is in Voigt's notation, with x, y and z along a, b and c. Symmetry gives the entries that aren't listed, and all change sign in the inverted crystal.", "Each largest value is over all polarisations of the light and directions of the field. The field's sense, which isn't given, is the one that makes r positive, and its parts' signs follow that.", "A field E changes the refractive index n by −n³rE/2.", "If spin–orbit coupling, which this response leaves out, makes the real gap narrower than r²SCAN's is without it, the electrons' response is probably larger, and if it closes or inverts the gap these values don't hold.", "The tests that give the known error had no compound of Bi.", "The remaining notes are on the crystal's structure and ground state.", "The ground state's two gaps alone don't show whether spin–orbit coupling has inverted the bands.", "Without spin–orbit coupling, the gap in r²SCAN+rVV10 of a compound of Pb, Bi or Po can be far wider than the real one, as it is in PbTe and Bi₂Te₃.", "With spin–orbit coupling a gap in r²SCAN+rVV10 is usually too narrow, unless the bands are inverted, so it needn't be nearer the real one than the gap without."], "values": {"largest_r_pm_per_V": 2.36, "largest_n3r_pm_per_V": 98.1, "largest_n3r_over_the_permittivity_along_the_field_pm_per_V": 7.33, "of_the_largest_r": {"light_polarised": "at θ = 54° from z and φ = 45° from x", "field": "at θ = 56° from z and φ = 45° from x", "electrons_part_pm_per_V": 3.36, "ions_part_pm_per_V": -1.0, "clamped_permittivity_along_the_field": 13.4, "vibrations_that_give_most": [{"frequency_cm-1": 306, "part_pm_per_V": -0.57, "kinetic_energy": "83% on Al and 14% on Sb"}, {"frequency_cm-1": 309, "part_pm_per_V": -0.2, "kinetic_energy": "83% on Al and 16% on Sb"}, {"frequency_cm-1": 283, "part_pm_per_V": -0.13, "kinetic_energy": "91% on Al"}]}, "r_pm_per_V": {"r41": 2.06, "r63": 2.0}, "electrons_parts_pm_per_V": {"r41": 2.91, "r63": 2.91}, "ions_parts_pm_per_V": {"r41": -0.85, "r63": -0.91}, "refractive_indices_for_light_polarised": {"across c": 3.465, "along c": 3.465}}, "structure": {"cell": {"a": 6.247, "c": 12.489}, "sites": [["Al", "8d", 0.2591, 0.25, 0.125], ["Bi", "4a", 0, 0, 0], ["Sb", "4b", 0, 0, 0.5]], "relaxed_in": "r²SCAN+rVV10", "starting_structure": "a calculated one from the Alexandria database"}, "ground_state": {"method": "r²SCAN+rVV10", "program": "dft", "energy_above_hull_meV_per_atom": 14, "magnetic_order": "none"}, "notes_on_the_results": {"notes": ["The electrons' response keeps r²SCAN's own gap, which is about 1.1 eV on its k-mesh, though a mesh can miss the band edges. The cell is clamped, as above its acoustic resonances, so the part that a piezoelectric strain adds is left out.", "The product n³r is largest for about the same light and field as r.", "The ratio of n³r to the clamped permittivity along the field is largest for about the same light and field as r."]}, "run_times": {"this_property": ["r²SCAN DFPT Raman tensors and χ⁽²⁾ with their ground state (8 atoms, 4×4×4 k-mesh, 9×9×9 k-mesh for the density and further k-points of its own for the field's response): 16 min on 16 vCPUs (AMD EPYC).", "r²SCAN+rVV10 finite-difference Γ-point phonons with their ground state (8 atoms, 5×5×5 k-mesh): 52 s on 16 vCPUs (AMD EPYC).", "r²SCAN DFPT permittivity and Born charges with their ground state (8 atoms, 5×5×5 k-mesh, 9×9×9 k-mesh for the density and further k-points of its own for the field's response): 66 s on 16 vCPUs (AMD EPYC).", "Together these used 4.8 vCPU-hours."]}}